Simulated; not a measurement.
{"formula": "Rb2Zn3SiP4", "space_group": "C222", "property": "refractive index and optical absorption", "method": {"name": "r²SCAN by independent particles, moved to HSE06's gap, without excitons, local fields, phonons or spin–orbit coupling", "program": "dft", "known_error": "In our tests on 54 crystals with direct gaps over 1.2 eV, it missed the refractive index measured below the gap by 3% on average, while Abbe numbers were about a quarter too high, and absorption near the edge was often only half the measured."}, "notes": ["The onsets share the error of HSE06's gap. In our tests on 150 semiconductors to which it gave 1 to 4 eV, HSE06 missed the measured gap by 0.3 eV on average, and was up to about 1 eV too narrow in ionic ones."], "caution": "Some of these results are doubtful; see the notes after them.", "values": {"refractive_index_at_long_wavelengths": 2.69, "electronic_permittivity": 7.22, "refractive_index_at_589_nm": 2.95, "refractive_index_at_589_nm_by_polarisation": {"along a": 3.09, "along b": 2.65, "along c": 3.08}, "birefringence_at_long_wavelengths": 0.286, "birefringence_at_589_nm": 0.431, "abbe_number": null, "onset_of_direct_absorption_at_1_per_μm_eV": 2.27, "onset_above_band_gap_eV": 0.87, "onset_of_direct_absorption_at_10_per_μm_eV": 3.04, "direct_absorption_at_589_nm_per_μm": 0.64, "efficiency_of_an_ideal_solar_cell_0.5_μm_thick_by_direct_absorption_percent": 13.2}, "structure": {"cell": {"a": 5.599, "b": 14.415, "c": 5.586}, "sites": [["Rb", "4k", 0.25, 0.25, 0.2434], ["Zn", "2a", 0, 0, 0], ["Zn", "2b", 0, 0.5, 0], ["Zn", "2c", 0.5, 0, 0.5], ["Si", "2d", 0, 0, 0.5], ["P", "8l", 0.2318, 0.0969, 0.7314]], "relaxed_in": "r²SCAN", "starting_structure": "a calculated one, made by putting other elements into a structure from the Materials Project or the Crystallography Open Database and relaxing it with the learned potential PET-OMat"}, "ground_state": {"method": "r²SCAN", "program": "dft", "energy_above_hull_meV_per_atom": 18, "magnetic_order": "none"}, "notes_on_the_results": {"notes": ["Every transition is moved up by 0.51 eV, which makes the least direct gap 1.40 eV, as in HSE06. That is also its band gap.", "The transition across r²SCAN's least direct gap, at Γ, is weak: its Kane energy 2|p|²/m is 0.02 eV, as a mean over polarisations (0.07 along a, 0.00 along b and 0.00 along c). The first transition at that point whose mean Kane energy is 1 eV or more lies 1.98 eV higher.", "Direct absorption that is under 1 per μm, but can still matter in a thick piece, begins at the least direct gap of 1.40 eV.", "Some polarisation reaches 1 per μm at 2.22 eV, and at 2.50 eV all of them do, a spread of 0.28 eV. By axis, it is first reached at 2.22 eV along a, 2.50 eV along b and 2.24 eV along c.", "Up to 8 eV, the mean ε₂, smoothed by 0.1 eV, has a peak of 16 at 5.3 eV.", "Light of 589 nm lies above the direct gap, so the index there is the real part of a complex one, which we haven't tested and which can change fast with the wavelength. The mean index rises by 0.2041 from 656 to 486 nm, for an Abbe number of 9.5, which doesn't count, since the crystal absorbs at or near those wavelengths.", "Sunlight (AM1.5G) offers 32.8 mA/cm² above the band gap of 1.40 eV, of which a film 500 nm thick on a mirror, with no reflection at its front, absorbs 13.3. With only the radiative loss of a perfect absorber with that gap, a film's efficiency would be 13.2%.", "The remaining notes are on the crystal's structure and ground state.", "At its size, the gap in r²SCAN is typically 20 to 40% too narrow, by our tests, and can be under half the real one."]}, "run_times": {"this_property": ["HSE06 single point with band energies (10 atoms, 90 k-points, bands at 6 k-points): 36 s on 16 vCPUs (Intel Xeon).", "r²SCAN single point with independent-particle optics (10 atoms, 160 k-points, 80-point k-mesh for the optics, 82 bands, k·p interpolation between the k-points): 56 s on 4 vCPUs (Intel Xeon).", "r²SCAN single point with independent-particle optics (10 atoms, 160 k-points, 1 k-point for the optics, 15 empty bands): 33 s on 4 vCPUs (Intel Xeon).", "Together these used 16 vCPU-minutes."]}}